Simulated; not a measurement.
{"material": "amorphous SiO₂/largely crystalline HfO₂ with an oxide layer of 50% Nb and 50% Zr, at 10.9×10¹⁴ cations/cm²", "family": "thinner and thicker dipole layers between amorphous silica and largely crystalline hafnia", "design": {"dopant": "Zr", "codopant": "Nb", "share": 50, "cations": 12}, "added_cations_1e14_per_cm2": {"Nb": 5.44, "Zr": 5.44}, "method": "Learned potentials made this structure. NEP89 quenched the two films, and PET-MAD relaxed them, and then, with every mass set to 25 u, melted the middle of the stack at 5000 K, held it at 3200 K for 4.5 ps, cooled it to 1400 K in 9 ps and then to 100 K, and relaxed it. r²SCAN at 500 eV (PAW, Γ point, dipole correction) then relaxed it for up to 12 steps, towards 0.12 eV/Å. Atoms tagged 0 stayed where the potentials put them, and those tagged 2 moved as one body. The undoped stacks' and crystalline oxides' values were calculated beforehand in the DFT code, with the same PAW files. A threshold shift is the vacuum step of a blank, which is the same stack with a layer of HfO₂, less this stack's. The blank's layer has as many cations as this one. What HSE06 adds to the blank is taken from a blank with eight. No cell was tested for whether bonds still join the silica to the hafnia.", "check_against_measurements": "At this dose the method failed its check. With La, Al and Y, mean shifts from the blank were 0.37 V off, where predicting no shift gives 0.29, though the three came out in the measured order. From the stack with no layer, which wasn't the check's zero, they were 0.20 V off. The measured values were interpolated or scaled from other doses, and the other elements and quantities are unchecked at this one. No measured shift was compared for Nb. No measured shift was compared for Zr.", "limits": "There is no silicon channel, gate metal or fixed charge, and the layer was put at the interface by hand. The potentials have no explicit long-range electrostatics. PET-MAD's energies favour large dipoles more than r²SCAN's do, so it probably exaggerates differences between layers. The slab's free faces can set its gap. The melt's height is fixed by an assumed volume for each oxide, which the added thickness mostly repeats.", "note": "This is one small glass. Its step scatters from glass to glass by 0.6 to 1.2 V, depending on the layer, so only the mean of many is a prediction. A state's shares are as the DFT code divides it among the atoms, and another division would give other shares.", "zero_of_the_shifts": "The blank only adds HfO₂ to HfO₂, which should shift nothing, yet its vacuum step lies 0.41 ± 0.05 V from that of the stack with no layer, for an unknown cause. So the zero of these shifts is unsure by about that much, and those from the blank were mostly more negative than the measured ones. This layer's mean shift is negative from the blank and positive from the stack with no layer, so the calculation doesn't show which way it moves a threshold.", "threshold_shift_of_all_cells_V": {"mean": -0.252, "standard_error": 0.07, "cells": 127, "mean_from_the_stack_with_no_layer": 0.148}, "r2SCAN": {"vacuum_step_hafnia_less_silica_eV": -1.709, "slab_gap_eV": 3.316, "highest_filled_state_shares": {"O": 0.94, "Si": 0.01, "Hf": 0.0, "Zr": 0.03, "Nb": 0.02}, "lowest_empty_state_shares": {"O": 0.3, "Si": 0.01, "Hf": 0.0, "Zr": 0.01, "Nb": 0.67}, "threshold_shift_V": 0.022, "largest_force_left_eV_per_angstrom": 0.068, "dopants": {"Nb": {"effective_coordination_number": 4.5, "oxygen_bond_angstrom": 1.898, "share_of_its_oxygens_on_Si": 0.25, "share_of_its_oxygens_on_Hf": 0.29}, "Zr": {"effective_coordination_number": 5.64, "oxygen_bond_angstrom": 2.104, "share_of_its_oxygens_on_Si": 0.07, "share_of_its_oxygens_on_Hf": 0.57}}, "Si_O_Si_bridges": 44, "oxygens_on_one_Si": 8, "O_O_bonds": 0}, "structure_from_the_learned_potentials": {"cell_angstrom": [10.5, 10.5, 31.0], "elements": "O O O O O Si O Si O O O O Si O Si O Si O Si O O O O Si O Si Si Si O Si O O O Si O Si Si O Si Si O O Si O O Si O Si O O O O O O O Si Si O O O O Si O O O O O O Si O O Si O Hf O O O O Hf Hf O O Hf O O Hf O O Hf O Hf O O O O O Hf O Hf O O O O O O O Hf O O O Hf Hf Hf O O Hf O Hf Hf O O O Hf Hf Hf O O O O O O Hf Hf Hf O O Hf O O O O O O Hf Zr Zr Nb O O O O O O O O O O O O O Nb O Zr O Nb Zr O Zr O O O O O O O Nb O Nb Zr O Nb O O", "tags": "000101110101011001100000000101101110000000101101110011000101111110111101122221211211221121212222121122221221211221121212221111222112111211111212111111111111111111111111111111111111111", "positions_angstrom": [[1.98, 3.914, 8.012], [7.871, 2.614, 8.13], [5.545, 5.747, 6.634], [3.745, 7.696, 12.331], [4.013, 0.08, 6.053], [0.477, 10.463, 11.797], [5.254, 8.083, 10.403], [2.048, 5.243, 10.962], [9.98, 6.447, 5.252], [0.948, 3.388, 14.342], [4.756, 4.007, 8.401], [5.304, 2.985, 10.943], [0.583, 4.335, 8.741], [7.251, 9.663, 9.84], [2.937, 9.09, 12.035], [0.914, 9.46, 8.991], [7.845, 2.907, 6.514], [1.304, 0.814, 10.657], [2.104, 10.415, 9.571], [8.814, 4.104, 5.993], [8.344, 1.584, 5.679], [6.611, 7.559, 8.311], [1.002, 4.284, 5.598], [5.262, 9.753, 6.67], [1.362, 9.98, 6.477], [8.335, 0.04, 6.201], [10.143, 5.045, 6.092], [10.336, 2.431, 13.596], [5.351, 8.254, 6.046], [8.475, 3.962, 11.998], [1.335, 9.138, 12.252], [2.798, 0.661, 8.305], [1.783, 5.268, 12.553], [8.137, 10.465, 10.956], [5.745, 10.122, 15.098], [9.176, 7.733, 5.89], [5.084, 4.227, 6.832], [10.095, 8.07, 7.187], [2.203, 3.553, 6.424], [0.196, 9.522, 7.542], [6.27, 3.27, 6.264], [4.989, 9.603, 8.257], [5.824, 2.978, 12.493], [9.394, 0.018, 7.456], [8.505, 1.415, 10.319], [4.564, 4.128, 10.043], [2.123, 1.965, 6.119], [4.268, 6.955, 10.936], [9.61, 9.824, 11.231], [5.083, 5.561, 10.687], [6.756, 10.362, 6.541], [8.835, 9.25, 5.272], [5.444, 1.699, 13.417], [7.437, 0.0, 12.39], [10.26, 2.956, 8.914], [2.582, 0.539, 6.706], [6.294, 7.138, 6.763], [3.167, 9.584, 10.486], [7.734, 7.048, 6.082], [8.071, 5.238, 12.915], [8.353, 4.048, 10.373], [1.414, 4.932, 14.097], [9.95, 3.396, 12.324], [2.778, 6.582, 10.362], [0.365, 1.01, 13.014], [10.331, 5.324, 7.694], [7.424, 2.803, 12.443], [0.678, 5.096, 10.149], [8.749, 2.737, 9.46], [0.576, 0.814, 15.792], [3.7, 4.014, 6.015], [6.053, 8.784, 9.217], [4.985, 3.358, 17.611], [1.849, 7.332, 24.22], [5.346, 0.649, 25.748], [0.098, 0.963, 23.922], [5.345, 3.456, 25.686], [1.713, 4.933, 21.478], [8.849, 2.082, 24.216], [5.43, 1.088, 20.312], [5.523, 4.331, 13.337], [1.846, 0.65, 25.743], [3.515, 3.782, 21.65], [7.175, 0.067, 20.263], [5.35, 8.71, 25.694], [5.349, 7.334, 24.225], [3.412, 10.412, 16.192], [1.903, 10.165, 21.758], [3.599, 9.998, 25.32], [1.926, 7.626, 21.986], [0.1, 10.0, 25.318], [1.764, 3.047, 17.463], [3.598, 0.964, 23.928], [8.849, 5.897, 25.746], [5.344, 5.896, 25.748], [7.102, 8.742, 23.743], [1.922, 1.029, 20.242], [0.098, 6.216, 23.926], [10.49, 3.757, 18.281], [5.316, 7.612, 22.129], [1.847, 5.896, 25.741], [3.598, 6.217, 23.926], [1.845, 3.457, 25.681], [7.098, 6.217, 23.933], [4.209, 5.835, 17.495], [3.592, 3.486, 23.731], [0.096, 4.746, 25.31], [5.366, 10.143, 21.866], [0.098, 8.737, 23.74], [7.064, 7.72, 20.21], [0.025, 3.759, 21.6], [3.594, 4.746, 25.312], [5.347, 2.082, 24.219], [5.336, 4.915, 21.921], [3.754, 5.199, 20.045], [7.1, 10.0, 25.324], [5.282, 2.37, 22.002], [1.847, 2.081, 24.212], [7.195, 9.102, 21.686], [1.851, 8.708, 25.689], [8.847, 3.458, 25.684], [0.093, 3.488, 23.727], [1.989, 6.603, 20.054], [5.423, 6.413, 20.52], [0.142, 9.016, 21.672], [8.832, 7.619, 22.108], [7.096, 3.491, 23.733], [7.098, 0.967, 23.934], [8.85, 8.709, 25.698], [8.85, 2.345, 21.817], [1.711, 8.277, 18.676], [7.096, 4.747, 25.317], [7.058, 3.773, 21.574], [3.667, 9.022, 21.634], [10.467, 7.575, 20.196], [8.853, 0.65, 25.745], [8.691, 6.371, 20.423], [1.895, 2.378, 22.062], [8.762, 4.936, 21.96], [3.476, 2.567, 19.945], [0.385, 2.422, 19.992], [3.607, 8.74, 23.738], [8.989, 10.146, 21.812], [8.849, 7.336, 24.226], [6.85, 2.713, 17.625], [6.854, 9.999, 17.027], [10.19, 8.642, 18.333], [3.798, 7.708, 20.015], [1.584, 5.299, 18.561], [9.048, 2.104, 14.466], [3.256, 2.08, 15.042], [2.752, 5.197, 15.0], [5.48, 6.633, 14.853], [9.929, 4.812, 19.862], [8.114, 6.687, 15.257], [8.908, 2.411, 18.33], [9.113, 7.064, 18.198], [0.141, 10.274, 19.894], [5.332, 8.816, 17.651], [2.109, 0.514, 18.226], [4.281, 0.574, 14.495], [0.324, 5.993, 14.682], [7.664, 0.641, 14.305], [6.974, 4.212, 15.839], [2.059, 1.386, 16.435], [3.37, 4.092, 18.33], [7.043, 1.467, 16.153], [8.915, 1.08, 20.044], [6.887, 2.584, 19.932], [8.177, 9.716, 15.485], [5.904, 0.938, 18.261], [0.049, 8.251, 16.544], [3.013, 4.007, 10.527], [3.493, 10.174, 13.093], [8.735, 9.883, 18.25], [3.868, 6.476, 15.84], [2.98, 7.968, 16.231], [6.811, 5.313, 14.45], [3.412, 9.257, 17.937], [3.742, 10.353, 19.949], [9.682, 6.537, 16.124], [7.015, 5.21, 20.004], [9.662, 4.815, 16.838]]}, "structure_after_r2SCAN": {"cell_angstrom": [10.5, 10.5, 31.0], "elements": "O O O O O Si O Si O O O O Si O Si O Si O Si O O O O Si O Si Si Si O Si O O O Si O Si Si O Si Si O O Si O O Si O Si O O O O O O O Si Si O O O O Si O O O O O O Si O O Si O Hf O O O O Hf Hf O O Hf O O Hf O O Hf O Hf O O O O O Hf O Hf O O O O O O O Hf O O O Hf Hf Hf O O Hf O Hf Hf O O O Hf Hf Hf O O O O O O Hf Hf Hf O O Hf O O O O O O Hf Zr Zr Nb O O O O O O O O O O O O O Nb O Zr O Nb Zr O Zr O O O O O O O Nb O Nb Zr O Nb O O", "tags": "000101110101011001100000000101101110000000101101110011000101111110111101122221211211221121212222121122221221211221121212221111222112111211111212111111111111111111111111111111111111111", "positions_angstrom": [[1.98, 3.914, 8.012], [7.871, 2.614, 8.13], [5.545, 5.747, 6.634], [3.702, 7.683, 12.294], [4.013, 0.08, 6.053], [0.527, 10.583, 11.835], [5.282, 8.123, 10.422], [2.065, 5.287, 10.924], [9.98, 6.447, 5.252], [0.885, 3.606, 14.352], [4.756, 4.007, 8.401], [5.315, 3.027, 10.927], [0.583, 4.335, 8.741], [7.301, 9.668, 9.836], [2.961, 9.113, 12.005], [0.914, 9.46, 8.991], [7.845, 2.907, 6.514], [1.354, 0.849, 10.642], [2.1, 10.412, 9.556], [8.814, 4.104, 5.993], [8.344, 1.584, 5.679], [6.611, 7.559, 8.311], [1.002, 4.284, 5.598], [5.262, 9.753, 6.67], [1.362, 9.98, 6.477], [8.335, 0.04, 6.201], [10.143, 5.045, 6.092], [10.349, 2.604, 13.539], [5.351, 8.254, 6.046], [8.496, 4.106, 11.92], [1.388, 9.277, 12.348], [2.798, 0.661, 8.305], [1.834, 5.359, 12.517], [8.154, 10.513, 10.956], [5.71, 10.352, 15.1], [9.176, 7.733, 5.89], [5.084, 4.227, 6.832], [10.095, 8.07, 7.187], [2.203, 3.553, 6.424], [0.196, 9.522, 7.542], [6.27, 3.27, 6.264], [4.989, 9.603, 8.257], [5.854, 3.119, 12.46], [9.394, 0.018, 7.456], [8.496, 1.468, 10.326], [4.565, 4.157, 10.024], [2.123, 1.965, 6.119], [4.267, 6.987, 10.89], [9.645, 9.94, 11.306], [5.089, 5.602, 10.628], [6.756, 10.362, 6.541], [8.835, 9.25, 5.272], [5.522, 1.876, 13.442], [7.406, 0.084, 12.361], [10.26, 2.956, 8.914], [2.582, 0.539, 6.706], [6.294, 7.138, 6.763], [3.136, 9.53, 10.437], [7.734, 7.048, 6.082], [8.078, 5.406, 12.79], [8.356, 4.123, 10.298], [1.426, 5.127, 14.063], [9.972, 3.551, 12.257], [2.793, 6.606, 10.278], [0.47, 1.208, 12.987], [10.331, 5.324, 7.694], [7.452, 2.955, 12.401], [0.686, 5.114, 10.136], [8.746, 2.771, 9.449], [0.491, 1.073, 15.805], [3.7, 4.014, 6.015], [6.08, 8.802, 9.216], [4.644, 3.443, 17.085], [1.808, 7.702, 23.984], [5.306, 1.019, 25.512], [0.058, 1.332, 23.685], [5.305, 3.826, 25.45], [1.654, 5.274, 21.234], [8.809, 2.452, 23.979], [5.346, 1.466, 20.112], [5.531, 4.501, 13.239], [1.806, 1.019, 25.507], [3.479, 4.159, 21.424], [7.163, 0.596, 20.113], [5.31, 9.079, 25.458], [5.309, 7.703, 23.988], [3.341, 10.692, 16.028], [1.874, 10.518, 21.59], [3.559, 10.368, 25.083], [1.892, 7.967, 21.752], [0.06, 10.37, 25.081], [1.651, 3.365, 17.27], [3.558, 1.334, 23.692], [8.808, 6.267, 25.509], [5.303, 6.266, 25.512], [7.062, 9.111, 23.507], [1.91, 1.381, 20.058], [0.058, 6.586, 23.69], [10.37, 4.063, 18.058], [5.256, 7.957, 21.888], [1.806, 6.266, 25.505], [3.558, 6.586, 23.689], [1.804, 3.826, 25.444], [7.057, 6.587, 23.696], [4.349, 6.086, 17.376], [3.551, 3.856, 23.494], [0.055, 5.115, 25.074], [5.341, 10.491, 21.656], [0.058, 9.106, 23.504], [7.043, 8.145, 19.999], [-0.054, 4.114, 21.359], [3.554, 5.116, 25.076], [5.307, 2.452, 23.983], [5.3, 5.296, 21.671], [3.705, 5.548, 19.824], [7.059, 10.369, 25.088], [5.238, 2.738, 21.818], [1.807, 2.451, 23.976], [7.186, 9.529, 21.453], [1.811, 9.077, 25.453], [8.807, 3.828, 25.448], [0.053, 3.857, 23.491], [1.96, 6.912, 19.813], [5.385, 6.79, 20.258], [0.151, 9.344, 21.442], [8.822, 8.005, 21.876], [7.056, 3.86, 23.497], [7.058, 1.337, 23.698], [8.81, 9.078, 25.461], [8.747, 2.743, 21.513], [1.688, 8.618, 18.439], [7.056, 5.117, 25.08], [6.992, 4.144, 21.305], [3.64, 9.359, 21.422], [10.454, 7.908, 19.951], [8.813, 1.02, 25.509], [8.661, 6.75, 20.206], [1.861, 2.736, 21.831], [8.723, 5.322, 21.731], [3.437, 2.927, 19.735], [0.328, 2.737, 19.772], [3.567, 9.11, 23.502], [9.02, 10.515, 21.546], [8.809, 7.705, 23.989], [6.597, 3.038, 17.415], [6.844, 10.273, 16.975], [10.217, 8.972, 18.095], [3.747, 8.067, 19.769], [1.557, 5.64, 18.302], [9.05, 2.24, 14.365], [3.09, 2.189, 14.656], [2.741, 5.395, 15.006], [5.461, 6.872, 14.642], [9.898, 5.172, 19.624], [8.107, 6.962, 15.015], [8.745, 2.782, 18.218], [9.094, 7.426, 17.955], [0.217, 10.587, 19.657], [5.327, 9.083, 17.574], [2.182, 0.905, 18.047], [4.254, 0.717, 14.364], [0.347, 6.252, 14.536], [7.62, 0.834, 14.236], [6.909, 4.513, 15.747], [2.014, 1.73, 16.23], [3.3, 4.384, 18.105], [7.085, 1.708, 16.09], [9.012, 1.353, 19.761], [6.454, 3.159, 19.595], [8.133, 9.909, 15.441], [5.727, 1.218, 18.089], [0.052, 8.587, 16.309], [3.022, 4.038, 10.525], [3.704, 10.198, 12.932], [8.743, 10.241, 18.161], [3.91, 6.716, 15.728], [3.052, 8.221, 16.102], [6.799, 5.559, 14.297], [3.423, 9.601, 17.797], [3.687, 10.695, 19.8], [9.659, 6.867, 15.907], [7.003, 5.629, 19.779], [9.585, 5.156, 16.638]]}, "run_times": ["melt and quench of 2 cells with the learned potential PET-MAD, 64 runs (183 atoms): 2,606 to 5,944 s each on 4 vCPUs (AMD EPYC, Intel Xeon).", "r²SCAN relaxation, 127 runs (183 atoms): 111 to 763 s each on 16 vCPUs (AMD EPYC, Intel Xeon).", "HSE06 single point, 4 runs (183 atoms): 611 to 882 s each on 16 vCPUs (AMD EPYC, Intel Xeon)."]}